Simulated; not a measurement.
{"material": "amorphous Sc₀.₉Ga₀.₁O₁.₅ on 4H-SiC", "family": "amorphous insulators on GaN and silicon carbide", "design": {"channel": "4H-SiC", "host": "Sc", "guest": "Ga", "share": 0.1, "nitrogen": 0}, "what": "one periodic stack of amorphous Sc₀.₉Ga₀.₁O₁.₅ and 4H-SiC(0001), with two interfaces", "formula": "Ga4Sc36C120H24O72Si120", "method": "Quenched from the melt with the learned potential PET-MAD, and partly relaxed in r²SCAN with the channel's inner planes held. The barriers use this stack's line-up, HSE06 edges for the channel, and dielectric-dependent PBE0 edges for the vibrating glass. The channel is two mirrored halves, whose backs are capped with hydrogen and face each other across a gap.", "check_against_measurements": {"summary": "Barriers for holes were compared with 18 photoemission values from three groups, mostly of simple oxides on GaN. A change of insulator within one group's values was 0.63 eV off, against 1.03 eV for predicting no change, but among the metal oxides alone it was hardly better than predicting no change. Barriers for electrons failed the same check (1.6 eV off, no better than no change), and oxynitrides, the interface's own dipole and the other properties are unchecked.", "properties": {"barrier for holes": {"bar": "missed, with an error in a change of 0.63 eV, where 0.5 was allowed and predicting no change gives 1.03", "least_change_taken_as_resolved": "0.65 eV"}}, "failed": {"barrier for electrons": "an error in a change of 1.63 eV, against a bar of 0.50 and 1.60 for predicting no change"}}, "known_limit": "Against 12 measured cases on GaN and SiC, ten of this method's conduction edges were within about 0.8 eV, as often high as low. MgO's was about 3 eV too low, and that of an oxide of Al and Ti 1.5 eV too high. So a change in the barrier for electrons between insulators was no better than predicting none.", "caveats": ["By our own rule, a cell is partly crystallised if its cations' strongest Bragg peak is over half a perfect crystal's. Glassy ones have 0.15 to 0.4 of it, and some lie between.", "The hybrid's gaps of these glasses can miss those of real films by about 2 eV either way. Silica's is 9.9 eV against a measured 8.9 (Afanas'ev and Stesmans, 2000), and MgO's barriers on GaN are 2.3 eV for holes and 0.1 for electrons, against a measured 1.2 and 2.8 (Supardan and colleagues, 2019)."], "quench_ps": 13.8, "partly_crystallised": false, "strongest_bragg_peak_of_the_cations": 0.364, "barriers_ev": {"electrons": 0.835, "holes": 1.939}, "r2scan_gap_at_one_k_point_ev": 1.274, "largest_force_left_ev_angstrom": 0.639, "structure_from_learned_potential": {"lattice_angstrom": [[9.228, 5.328, 0.0], [-9.228, 5.328, 0.0], [0.0, 0.0, 46.118]], "sites_fractional": [["Si", 0.0038, 0.5035, 0.5942], ["Si", 0.1651, 0.8373, 0.5952], ["Si", 0.9982, 0.0032, 0.5946], ["Si", 0.1687, 0.3334, 0.5949], ["Si", 0.3356, 0.6725, 0.5946], ["Si", 0.3325, 0.167, 0.5944], ["Si", 0.5005, 0.5047, 0.5957], ["Si", 0.6662, 0.8385, 0.5949], ["Si", 0.5007, 0.0025, 0.5929], ["Si", 0.6633, 0.3332, 0.5944], ["Si", 0.833, 0.6731, 0.5959], ["Si", 0.8337, 0.1729, 0.5934], ["C", 0.1678, 0.6705, 0.5812], ["C", 0.3332, 0.0018, 0.5804], ["C", 0.1666, 0.1674, 0.5809], ["C", 0.3334, 0.503, 0.5814], ["C", 0.5008, 0.8356, 0.5803], ["C", 0.499, 0.3362, 0.5814], ["C", 0.6668, 0.6711, 0.5813], ["C", 0.8323, 0.0042, 0.581], ["C", 0.6668, 0.17, 0.5798], ["C", 0.8335, 0.5031, 0.5824], ["C", 0.9984, 0.8364, 0.5808], ["C", 0.0028, 0.3363, 0.5805], ["Si", 0.1668, 0.6672, 0.5399], ["Si", 0.3329, 0.0001, 0.5397], ["Si", 0.1665, 0.1666, 0.5398], ["Si", 0.3333, 0.5005, 0.5401], ["Si", 0.5002, 0.8332, 0.5395], ["Si", 0.4998, 0.3339, 0.54], ["Si", 0.6668, 0.6674, 0.5402], ["Si", 0.833, 0.0004, 0.5398], ["Si", 0.6667, 0.1674, 0.5393], ["Si", 0.8334, 0.5008, 0.5403], ["Si", 0.9995, 0.8337, 0.54], ["Si", 0.0008, 0.3338, 0.5396], ["C", 0.1667, 0.5, 0.5261], ["C", 0.3333, 0.8333, 0.5261], ["C", 0.1667, 1.0, 0.5261], ["C", 0.3333, 0.3333, 0.5261], ["C", 0.5, 0.6667, 0.5261], ["C", 0.5, 0.1667, 0.5261], ["C", 0.6667, 0.5, 0.5261], ["C", 0.8333, 0.8333, 0.5261], ["C", 0.6667, 1.0, 0.5261], ["C", 0.8333, 0.3333, 0.5261], ["C", 0.0, 0.6667, 0.5261], ["C", 0.0, 0.1667, 0.5261], ["Si", 0.1667, 0.5, 0.485], ["Si", 0.3333, 0.8333, 0.485], ["Si", 0.1667, 1.0, 0.485], ["Si", 0.3333, 0.3333, 0.485], ["Si", 0.5, 0.6667, 0.485], ["Si", 0.5, 0.1667, 0.485], ["Si", 0.6667, 0.5, 0.485], ["Si", 0.8333, 0.8333, 0.485], ["Si", 0.6667, 1.0, 0.485], ["Si", 0.8333, 0.3333, 0.485], ["Si", 0.0, 0.6667, 0.485], ["Si", 0.0, 0.1667, 0.485], ["C", 0.1667, 0.6667, 0.4714], ["C", 0.3333, 0.0, 0.4714], ["C", 0.1667, 0.1667, 0.4714], ["C", 0.3333, 0.5, 0.4714], ["C", 0.5, 0.8333, 0.4714], ["C", 0.5, 0.3333, 0.4714], ["C", 0.6667, 0.6667, 0.4714], ["C", 0.8333, 0.0, 0.4714], ["C", 0.6667, 0.1667, 0.4714], ["C", 0.8333, 0.5, 0.4714], ["C", 0.0, 0.8333, 0.4714], ["C", 0.0, 0.3333, 0.4714], ["Si", 0.1667, 0.6667, 0.4304], ["Si", 0.3333, 0.0, 0.4304], ["Si", 0.1667, 0.1667, 0.4304], ["Si", 0.3333, 0.5, 0.4304], ["Si", 0.5, 0.8333, 0.4304], ["Si", 0.5, 0.3333, 0.4304], ["Si", 0.6667, 0.6667, 0.4304], ["Si", 0.8333, 0.0, 0.4304], ["Si", 0.6667, 0.1667, 0.4304], ["Si", 0.8333, 0.5, 0.4304], ["Si", 0.0, 0.8333, 0.4304], ["Si", 0.0, 0.3333, 0.4304], ["C", 1.0, 0.5, 0.4169], ["C", 0.1667, 0.8333, 0.4169], ["C", 0.0, 0.0, 0.4169], ["C", 0.1667, 0.3333, 0.4169], ["C", 0.3333, 0.6667, 0.4169], ["C", 0.3333, 0.1667, 0.4169], ["C", 0.5, 0.5, 0.4169], ["C", 0.6667, 0.8333, 0.4169], ["C", 0.5, 1.0, 0.4169], ["C", 0.6667, 0.3333, 0.4169], ["C", 0.8333, 0.6667, 0.4169], ["C", 0.8333, 0.1667, 0.4169], ["Si", 1.0, 0.5, 0.3758], ["Si", 0.1667, 0.8333, 0.3758], ["Si", 0.0, 0.0, 0.3758], ["Si", 0.1667, 0.3333, 0.3758], ["Si", 0.3333, 0.6667, 0.3758], ["Si", 0.3333, 0.1667, 0.3758], ["Si", 0.5, 0.5, 0.3758], ["Si", 0.6667, 0.8333, 0.3758], ["Si", 0.5, 1.0, 0.3758], ["Si", 0.6667, 0.3333, 0.3758], ["Si", 0.8333, 0.6667, 0.3758], ["Si", 0.8333, 0.1667, 0.3758], ["C", 0.1667, 0.6667, 0.3622], ["C", 0.3333, 0.0, 0.3622], ["C", 0.1667, 0.1667, 0.3622], ["C", 0.3333, 0.5, 0.3622], ["C", 0.5, 0.8333, 0.3622], ["C", 0.5, 0.3333, 0.3622], ["C", 0.6667, 0.6667, 0.3622], ["C", 0.8333, 0.0, 0.3622], ["C", 0.6667, 0.1667, 0.3622], ["C", 0.8333, 0.5, 0.3622], ["C", 0.0, 0.8333, 0.3622], ["C", 0.0, 0.3333, 0.3622], ["H", 0.1667, 0.6667, 0.339], ["H", 0.3333, 0.0, 0.339], ["H", 0.1667, 0.1667, 0.339], ["H", 0.3333, 0.5, 0.339], ["H", 0.5, 0.8333, 0.339], ["H", 0.5, 0.3333, 0.339], ["H", 0.6667, 0.6667, 0.339], ["H", 0.8333, 0.0, 0.339], ["H", 0.6667, 0.1667, 0.339], ["H", 0.8333, 0.5, 0.339], ["H", 0.0, 0.8333, 0.339], ["H", 0.0, 0.3333, 0.339], ["Si", 0.0009, 0.4994, 0.0001], ["Si", 0.1729, 0.8397, 0.001], ["Si", 0.0001, 0.002, 0.9991], ["Si", 0.1667, 0.3344, 0.9984], ["Si", 0.3329, 0.6662, 0.9989], ["Si", 0.3342, 0.1659, 0.9989], ["Si", 0.5013, 0.5001, 0.9997], ["Si", 0.6662, 0.8338, 0.9992], ["Si", 0.4996, 0.0015, 0.9988], ["Si", 0.6672, 0.334, 0.999], ["Si", 0.8337, 0.668, 0.0005], ["Si", 0.8353, 0.1669, 0.9989], ["C", 0.1674, 0.6675, 0.0135], ["C", 0.3364, 0.003, 0.0147], ["C", 0.1671, 0.1681, 0.0129], ["C", 0.3337, 0.4999, 0.0132], ["C", 0.4993, 0.8334, 0.013], ["C", 0.5011, 0.3339, 0.0133], ["C", 0.6671, 0.6675, 0.0139], ["C", 0.8328, 0.0, 0.0134], ["C", 0.6685, 0.1679, 0.0129], ["C", 0.8342, 0.5007, 0.0136], ["C", 0.0015, 0.8356, 0.0136], ["C", 0.001, 0.3337, 0.0137], ["Si", 0.167, 0.6667, 0.0543], ["Si", 0.3342, 0.0008, 0.0547], ["Si", 0.1667, 0.167, 0.0539], ["Si", 0.3332, 0.4998, 0.054], ["Si", 0.4997, 0.8334, 0.0539], ["Si", 0.5001, 0.3331, 0.0541], ["Si", 0.6666, 0.6668, 0.0545], ["Si", 0.833, 0.0001, 0.0541], ["Si", 0.6669, 0.1669, 0.0539], ["Si", 0.8334, 0.4999, 0.0544], ["Si", 0.0002, 0.8341, 0.0544], ["Si", 0.0002, 0.3331, 0.0542], ["C", 0.1667, 0.5, 0.0681], ["C", 0.3333, 0.8333, 0.0681], ["C", 0.1667, 1.0, 0.0681], ["C", 0.3333, 0.3333, 0.0681], ["C", 0.5, 0.6667, 0.0681], ["C", 0.5, 0.1667, 0.0681], ["C", 0.6667, 0.5, 0.0681], ["C", 0.8333, 0.8333, 0.0681], ["C", 0.6667, 1.0, 0.0681], ["C", 0.8333, 0.3333, 0.0681], ["C", 0.0, 0.6667, 0.0681], ["C", 0.0, 0.1667, 0.0681], ["Si", 0.1667, 0.5, 0.1092], ["Si", 0.3333, 0.8333, 0.1092], ["Si", 0.1667, 1.0, 0.1092], ["Si", 0.3333, 0.3333, 0.1092], ["Si", 0.5, 0.6667, 0.1092], ["Si", 0.5, 0.1667, 0.1092], ["Si", 0.6667, 0.5, 0.1092], ["Si", 0.8333, 0.8333, 0.1092], ["Si", 0.6667, 1.0, 0.1092], ["Si", 0.8333, 0.3333, 0.1092], ["Si", 0.0, 0.6667, 0.1092], ["Si", 0.0, 0.1667, 0.1092], ["C", 0.1667, 0.6667, 0.1229], ["C", 0.3333, 0.0, 0.1229], ["C", 0.1667, 0.1667, 0.1229], ["C", 0.3333, 0.5, 0.1229], ["C", 0.5, 0.8333, 0.1229], ["C", 0.5, 0.3333, 0.1229], ["C", 0.6667, 0.6667, 0.1229], ["C", 0.8333, 0.0, 0.1229], ["C", 0.6667, 0.1667, 0.1229], ["C", 0.8333, 0.5, 0.1229], ["C", 0.0, 0.8333, 0.1229], ["C", 0.0, 0.3333, 0.1229], ["Si", 0.1667, 0.6667, 0.1638], ["Si", 0.3333, 0.0, 0.1638], ["Si", 0.1667, 0.1667, 0.1638], ["Si", 0.3333, 0.5, 0.1638], ["Si", 0.5, 0.8333, 0.1638], ["Si", 0.5, 0.3333, 0.1638], ["Si", 0.6667, 0.6667, 0.1638], ["Si", 0.8333, 0.0, 0.1638], ["Si", 0.6667, 0.1667, 0.1638], ["Si", 0.8333, 0.5, 0.1638], ["Si", 0.0, 0.8333, 0.1638], ["Si", 0.0, 0.3333, 0.1638], ["C", 1.0, 0.5, 0.1773], ["C", 0.1667, 0.8333, 0.1773], ["C", 0.0, 0.0, 0.1773], ["C", 0.1667, 0.3333, 0.1773], ["C", 0.3333, 0.6667, 0.1773], ["C", 0.3333, 0.1667, 0.1773], ["C", 0.5, 0.5, 0.1773], ["C", 0.6667, 0.8333, 0.1773], ["C", 0.5, 1.0, 0.1773], ["C", 0.6667, 0.3333, 0.1773], ["C", 0.8333, 0.6667, 0.1773], ["C", 0.8333, 0.1667, 0.1773], ["Si", 1.0, 0.5, 0.2184], ["Si", 0.1667, 0.8333, 0.2184], ["Si", 0.0, 0.0, 0.2184], ["Si", 0.1667, 0.3333, 0.2184], ["Si", 0.3333, 0.6667, 0.2184], ["Si", 0.3333, 0.1667, 0.2184], ["Si", 0.5, 0.5, 0.2184], ["Si", 0.6667, 0.8333, 0.2184], ["Si", 0.5, 1.0, 0.2184], ["Si", 0.6667, 0.3333, 0.2184], ["Si", 0.8333, 0.6667, 0.2184], ["Si", 0.8333, 0.1667, 0.2184], ["C", 0.1667, 0.6667, 0.2321], ["C", 0.3333, 0.0, 0.2321], ["C", 0.1667, 0.1667, 0.2321], ["C", 0.3333, 0.5, 0.2321], ["C", 0.5, 0.8333, 0.2321], ["C", 0.5, 0.3333, 0.2321], ["C", 0.6667, 0.6667, 0.2321], ["C", 0.8333, 0.0, 0.2321], ["C", 0.6667, 0.1667, 0.2321], ["C", 0.8333, 0.5, 0.2321], ["C", 0.0, 0.8333, 0.2321], ["C", 0.0, 0.3333, 0.2321], ["H", 0.1667, 0.6667, 0.2553], ["H", 0.3333, 0.0, 0.2553], ["H", 0.1667, 0.1667, 0.2553], ["H", 0.3333, 0.5, 0.2553], ["H", 0.5, 0.8333, 0.2553], ["H", 0.5, 0.3333, 0.2553], ["H", 0.6667, 0.6667, 0.2553], ["H", 0.8333, 0.0, 0.2553], ["H", 0.6667, 0.1667, 0.2553], ["H", 0.8333, 0.5, 0.2553], ["H", 0.0, 0.8333, 0.2553], ["H", 0.0, 0.3333, 0.2553], ["O", 0.3401, 0.6835, 0.6305], ["Sc", 0.1168, 0.4382, 0.8299], ["O", 0.1644, 0.1443, 0.7889], ["Sc", 0.9968, 0.0562, 0.7137], ["O", 0.1137, 0.541, 0.7907], ["Sc", 0.208, 0.5069, 0.6545], ["O", 0.6525, 0.7279, 0.7356], ["O", 0.1158, 0.53, 0.688], ["O", 0.8461, 0.1732, 0.9637], ["O", 0.1712, 0.8842, 0.8006], ["O", 0.805, 0.3705, 0.6844], ["O", 0.6625, 0.6682, 0.9178], ["Sc", 0.9841, 0.0817, 0.8144], ["O", 0.6942, 0.2884, 0.8507], ["O", 0.1548, 0.8412, 0.6298], ["O", 0.8382, 0.5007, 0.9158], ["Sc", 0.2742, 0.6917, 0.7621], ["Sc", 0.4648, 0.126, 0.6571], ["O", 0.8933, 0.9969, 0.9068], ["O", 0.9746, 0.1959, 0.6856], ["O", 0.4934, 0.0031, 0.9641], ["Sc", 0.4797, 0.5575, 0.7158], ["O", 0.8139, 0.045, 0.7331], ["O", 0.843, 0.8702, 0.6824], ["O", 0.3681, 0.9383, 0.6817], ["Sc", 0.4928, 0.6516, 0.9383], ["O", 0.9919, 0.3242, 0.9132], ["O", 0.62, 0.1911, 0.726], ["Sc", 0.9833, 0.6231, 0.8843], ["O", 0.1377, 0.6555, 0.913], ["O", 0.3056, 0.0486, 0.7456], ["O", 0.9154, 0.8829, 0.7965], ["O", 0.6605, 0.3172, 0.6303], ["Sc", 0.2078, 0.9065, 0.7109], ["Sc", 0.6278, 0.3729, 0.7091], ["Sc", 0.6521, 0.6708, 0.6565], ["O", 0.3337, 0.1585, 0.9643], ["O", 0.5112, 0.5063, 0.9643], ["O", 0.8298, 0.6883, 0.6316], ["Sc", 0.1681, 0.5038, 0.9322], ["O", 0.1827, 0.8482, 0.9659], ["Ga", 0.8352, 0.3529, 0.6468], ["Sc", 0.9623, 0.7439, 0.8166], ["O", 0.6629, 0.8237, 0.964], ["O", 0.9912, 0.8107, 0.9146], ["O", 0.0087, 0.4921, 0.6303], ["O", 0.5066, 0.5161, 0.6308], ["Sc", 0.9015, 0.4533, 0.7703], ["O", 0.15, 0.7162, 0.7352], ["Sc", 0.0305, 0.1704, 0.9331], ["Sc", 0.522, 0.0992, 0.7618], ["Sc", 0.1488, 0.3984, 0.7175], ["O", 0.6589, 0.5656, 0.6916], ["O", 0.9885, 0.0024, 0.9639], ["Sc", 0.8606, 0.2762, 0.8705], ["O", 0.0045, 0.7336, 0.6908], ["O", 0.9644, 0.3808, 0.7346], ["O", 0.9448, 0.2281, 0.8339], ["Ga", 0.9949, 0.57, 0.7095], ["O", 0.4504, 0.2635, 0.6825], ["O", 0.1728, 0.1753, 0.9031], ["O", 0.1766, 0.331, 0.6306], ["O", 0.6767, 0.3446, 0.9636], ["Sc", 0.3263, 0.2404, 0.7562], ["O", 0.0058, 0.4831, 0.8592], ["O", 0.9884, 0.0069, 0.6302], ["O", 0.3158, 0.5552, 0.7405], ["O", 0.5138, 0.7239, 0.6857], ["O", 0.835, 0.187, 0.6294], ["Sc", 0.0239, 0.691, 0.9431], ["O", 0.475, 0.8892, 0.7547], ["Sc", 0.6528, 0.3411, 0.8126], ["O", 0.1476, 0.0372, 0.6837], ["O", 0.5041, 0.003, 0.6281], ["Sc", 0.8313, 0.838, 0.9359], ["Sc", 0.0431, 0.9737, 0.8852], ["O", 0.0092, 0.8955, 0.7367], ["Sc", 0.327, 0.3522, 0.883], ["O", 0.0031, 0.5012, 0.9644], ["Ga", 0.3612, 0.0286, 0.9405], ["Sc", 0.8369, 0.0325, 0.6574], ["Sc", 0.8065, 0.2058, 0.7104], ["Sc", 0.4807, 0.8572, 0.6605], ["O", 0.4979, 0.3999, 0.7379], ["O", 0.8255, 0.5388, 0.8022], ["O", 0.5174, 0.3661, 0.9022], ["Sc", 0.6546, 0.4876, 0.9331], ["O", 0.7019, 0.1929, 0.9023], ["O", 0.1583, 0.3367, 0.9631], ["O", 0.1618, 0.2272, 0.7325], ["O", 0.0909, 0.0525, 0.8439], ["O", 0.2967, 0.4261, 0.6847], ["Sc", 0.6185, 0.8847, 0.7234], ["Ga", 0.0902, 0.9496, 0.7724], ["Sc", 0.8142, 0.3054, 0.9363], ["O", 0.3344, 0.1648, 0.6301], ["O", 0.3904, 0.1944, 0.8554], ["Sc", 0.2777, 0.0978, 0.8216], ["O", 0.3288, 0.6526, 0.9636], ["O", 0.2666, 0.4129, 0.8471], ["Sc", 0.2637, 0.2418, 0.665], ["O", 0.6678, 0.0215, 0.6817], ["O", 0.8341, 0.5386, 0.734], ["O", 0.7256, 0.2632, 0.7826], ["O", 0.4517, 0.208, 0.7924], ["Sc", 0.0133, 0.8539, 0.6561], ["O", 0.3355, 0.5123, 0.9114], ["Sc", 0.8226, 0.7175, 0.7184], ["O", 0.6642, 0.8489, 0.6312], ["O", 0.9794, 0.7677, 0.8579], ["O", 0.8368, 0.6709, 0.9648], ["Sc", 0.5422, 0.217, 0.8835]]}, "structure_after_r2scan": {"lattice_angstrom": [[9.228, 5.328, 0.0], [-9.228, 5.328, 0.0], [0.0, 0.0, 46.118]], "sites_fractional": [["Si", 0.0048, 0.5023, 0.5942], ["Si", 0.171, 0.839, 0.5949], ["Si", 0.0022, 0.0017, 0.5946], ["Si", 0.1686, 0.3323, 0.5945], ["Si", 0.3371, 0.6714, 0.5945], ["Si", 0.3329, 0.1683, 0.5933], ["Si", 0.5006, 0.5027, 0.5952], ["Si", 0.6679, 0.8356, 0.5947], ["Si", 0.5022, 0.0031, 0.5941], ["Si", 0.6678, 0.3357, 0.5944], ["Si", 0.8345, 0.6692, 0.5947], ["Si", 0.8348, 0.1703, 0.5937], ["C", 0.1697, 0.6706, 0.5814], ["C", 0.3361, 0.0028, 0.5803], ["C", 0.1664, 0.1671, 0.5802], ["C", 0.3337, 0.502, 0.5812], ["C", 0.5027, 0.8362, 0.5808], ["C", 0.5011, 0.3361, 0.5812], ["C", 0.6679, 0.6691, 0.5811], ["C", 0.8347, 0.0023, 0.5814], ["C", 0.6681, 0.1689, 0.5805], ["C", 0.8364, 0.503, 0.5812], ["C", 0.0019, 0.8351, 0.5811], ["C", 0.0027, 0.3347, 0.5805], ["Si", 0.1669, 0.6672, 0.54], ["Si", 0.3338, 0.0003, 0.5396], ["Si", 0.1662, 0.1665, 0.5395], ["Si", 0.3332, 0.5002, 0.54], ["Si", 0.5005, 0.8336, 0.5398], ["Si", 0.5003, 0.3339, 0.54], ["Si", 0.6667, 0.667, 0.54], ["Si", 0.8334, 0.0002, 0.5399], ["Si", 0.6666, 0.1669, 0.5397], ["Si", 0.834, 0.5006, 0.54], ["Si", 0.0003, 0.8335, 0.54], ["Si", 0.0005, 0.3334, 0.5397], ["C", 0.1667, 0.5, 0.5261], ["C", 0.3333, 0.8333, 0.5261], ["C", 0.1667, 1.0, 0.5261], ["C", 0.3333, 0.3333, 0.5261], ["C", 0.5, 0.6667, 0.5261], ["C", 0.5, 0.1667, 0.5261], ["C", 0.6667, 0.5, 0.5261], ["C", 0.8333, 0.8333, 0.5261], ["C", 0.6667, 1.0, 0.5261], ["C", 0.8333, 0.3333, 0.5261], ["C", 0.0, 0.6667, 0.5261], ["C", 0.0, 0.1667, 0.5261], ["Si", 0.1667, 0.5, 0.485], ["Si", 0.3333, 0.8333, 0.485], ["Si", 0.1667, 1.0, 0.485], ["Si", 0.3333, 0.3333, 0.485], ["Si", 0.5, 0.6667, 0.485], ["Si", 0.5, 0.1667, 0.485], ["Si", 0.6667, 0.5, 0.485], ["Si", 0.8333, 0.8333, 0.485], ["Si", 0.6667, 1.0, 0.485], ["Si", 0.8333, 0.3333, 0.485], ["Si", 0.0, 0.6667, 0.485], ["Si", 0.0, 0.1667, 0.485], ["C", 0.1667, 0.6667, 0.4714], ["C", 0.3333, 0.0, 0.4714], ["C", 0.1667, 0.1667, 0.4714], ["C", 0.3333, 0.5, 0.4714], ["C", 0.5, 0.8333, 0.4714], ["C", 0.5, 0.3333, 0.4714], ["C", 0.6667, 0.6667, 0.4714], ["C", 0.8333, 0.0, 0.4714], ["C", 0.6667, 0.1667, 0.4714], ["C", 0.8333, 0.5, 0.4714], ["C", 0.0, 0.8333, 0.4714], ["C", 0.0, 0.3333, 0.4714], ["Si", 0.1667, 0.6667, 0.4304], ["Si", 0.3333, 0.0, 0.4304], ["Si", 0.1667, 0.1667, 0.4304], ["Si", 0.3333, 0.5, 0.4304], ["Si", 0.5, 0.8333, 0.4304], ["Si", 0.5, 0.3333, 0.4304], ["Si", 0.6667, 0.6667, 0.4304], ["Si", 0.8333, 0.0, 0.4304], ["Si", 0.6667, 0.1667, 0.4304], ["Si", 0.8333, 0.5, 0.4304], ["Si", 0.0, 0.8333, 0.4304], ["Si", 0.0, 0.3333, 0.4304], ["C", 1.0, 0.5, 0.4169], ["C", 0.1667, 0.8333, 0.4169], ["C", 0.0, 0.0, 0.4169], ["C", 0.1667, 0.3333, 0.4169], ["C", 0.3333, 0.6667, 0.4169], ["C", 0.3333, 0.1667, 0.4169], ["C", 0.5, 0.5, 0.4169], ["C", 0.6667, 0.8333, 0.4169], ["C", 0.5, 1.0, 0.4169], ["C", 0.6667, 0.3333, 0.4169], ["C", 0.8333, 0.6667, 0.4169], ["C", 0.8333, 0.1667, 0.4169], ["Si", 1.0, 0.5, 0.3758], ["Si", 0.1667, 0.8333, 0.3758], ["Si", 0.0, 0.0, 0.3758], ["Si", 0.1667, 0.3333, 0.3758], ["Si", 0.3333, 0.6667, 0.3758], ["Si", 0.3333, 0.1667, 0.3758], ["Si", 0.5, 0.5, 0.3758], ["Si", 0.6667, 0.8333, 0.3758], ["Si", 0.5, 1.0, 0.3758], ["Si", 0.6667, 0.3333, 0.3758], ["Si", 0.8333, 0.6667, 0.3758], ["Si", 0.8333, 0.1667, 0.3758], ["C", 0.1667, 0.6667, 0.3622], ["C", 0.3333, 0.0, 0.3622], ["C", 0.1667, 0.1667, 0.3622], ["C", 0.3333, 0.5, 0.3622], ["C", 0.5, 0.8333, 0.3622], ["C", 0.5, 0.3333, 0.3622], ["C", 0.6667, 0.6667, 0.3622], ["C", 0.8333, 0.0, 0.3622], ["C", 0.6667, 0.1667, 0.3622], ["C", 0.8333, 0.5, 0.3622], ["C", 0.0, 0.8333, 0.3622], ["C", 0.0, 0.3333, 0.3622], ["H", 0.1667, 0.6667, 0.339], ["H", 0.3333, 0.0, 0.339], ["H", 0.1667, 0.1667, 0.339], ["H", 0.3333, 0.5, 0.339], ["H", 0.5, 0.8333, 0.339], ["H", 0.5, 0.3333, 0.339], ["H", 0.6667, 0.6667, 0.339], ["H", 0.8333, 0.0, 0.339], ["H", 0.6667, 0.1667, 0.339], ["H", 0.8333, 0.5, 0.339], ["H", 0.0, 0.8333, 0.339], ["H", 0.0, 0.3333, 0.339], ["Si", 0.998, 0.4954, 0.0004], ["Si", 0.1651, 0.8311, 0.0026], ["Si", 0.9977, 0.999, 0.9993], ["Si", 0.1647, 0.3325, 0.9987], ["Si", 0.3317, 0.6634, 0.9994], ["Si", 0.3318, 0.1692, 0.0002], ["Si", 0.5001, 0.4986, 0.9998], ["Si", 0.6663, 0.8315, 0.9994], ["Si", 0.503, 0.9983, 0.9999], ["Si", 0.6659, 0.3318, 0.9988], ["Si", 0.8306, 0.6643, 0.0005], ["Si", 0.8348, 0.1647, 0.999], ["C", 0.1654, 0.6639, 0.0136], ["C", 0.3343, 0.0004, 0.0135], ["C", 0.1647, 0.1661, 0.013], ["C", 0.3326, 0.4978, 0.0131], ["C", 0.499, 0.831, 0.013], ["C", 0.5001, 0.3325, 0.0131], ["C", 0.6656, 0.6654, 0.0138], ["C", 0.8318, 0.9981, 0.0134], ["C", 0.6676, 0.1659, 0.0127], ["C", 0.8321, 0.498, 0.0134], ["C", 0.9984, 0.8324, 0.0136], ["C", 0.9994, 0.3313, 0.0137], ["Si", 0.1664, 0.6656, 0.0547], ["Si", 0.3339, 0.0004, 0.0547], ["Si", 0.1661, 0.1668, 0.0542], ["Si", 0.3331, 0.4994, 0.0542], ["Si", 0.5, 0.8328, 0.0543], ["Si", 0.5001, 0.3333, 0.0543], ["Si", 0.6664, 0.6665, 0.0545], ["Si", 0.833, 0.9997, 0.0542], ["Si", 0.6671, 0.1666, 0.0541], ["Si", 0.8328, 0.4993, 0.0544], ["Si", 0.9992, 0.8332, 0.0547], ["Si", 0.9998, 0.3328, 0.0544], ["C", 0.1667, 0.5, 0.0681], ["C", 0.3333, 0.8333, 0.0681], ["C", 0.1667, 1.0, 0.0681], ["C", 0.3333, 0.3333, 0.0681], ["C", 0.5, 0.6667, 0.0681], ["C", 0.5, 0.1667, 0.0681], ["C", 0.6667, 0.5, 0.0681], ["C", 0.8333, 0.8333, 0.0681], ["C", 0.6667, 1.0, 0.0681], ["C", 0.8333, 0.3333, 0.0681], ["C", 0.0, 0.6667, 0.0681], ["C", 0.0, 0.1667, 0.0681], ["Si", 0.1667, 0.5, 0.1092], ["Si", 0.3333, 0.8333, 0.1092], ["Si", 0.1667, 1.0, 0.1092], ["Si", 0.3333, 0.3333, 0.1092], ["Si", 0.5, 0.6667, 0.1092], ["Si", 0.5, 0.1667, 0.1092], ["Si", 0.6667, 0.5, 0.1092], ["Si", 0.8333, 0.8333, 0.1092], ["Si", 0.6667, 1.0, 0.1092], ["Si", 0.8333, 0.3333, 0.1092], ["Si", 0.0, 0.6667, 0.1092], ["Si", 0.0, 0.1667, 0.1092], ["C", 0.1667, 0.6667, 0.1229], ["C", 0.3333, 0.0, 0.1229], ["C", 0.1667, 0.1667, 0.1229], ["C", 0.3333, 0.5, 0.1229], ["C", 0.5, 0.8333, 0.1229], ["C", 0.5, 0.3333, 0.1229], ["C", 0.6667, 0.6667, 0.1229], ["C", 0.8333, 0.0, 0.1229], ["C", 0.6667, 0.1667, 0.1229], ["C", 0.8333, 0.5, 0.1229], ["C", 0.0, 0.8333, 0.1229], ["C", 0.0, 0.3333, 0.1229], ["Si", 0.1667, 0.6667, 0.1638], ["Si", 0.3333, 0.0, 0.1638], ["Si", 0.1667, 0.1667, 0.1638], ["Si", 0.3333, 0.5, 0.1638], ["Si", 0.5, 0.8333, 0.1638], ["Si", 0.5, 0.3333, 0.1638], ["Si", 0.6667, 0.6667, 0.1638], ["Si", 0.8333, 0.0, 0.1638], ["Si", 0.6667, 0.1667, 0.1638], ["Si", 0.8333, 0.5, 0.1638], ["Si", 0.0, 0.8333, 0.1638], ["Si", 0.0, 0.3333, 0.1638], ["C", 1.0, 0.5, 0.1773], ["C", 0.1667, 0.8333, 0.1773], ["C", 0.0, 0.0, 0.1773], ["C", 0.1667, 0.3333, 0.1773], ["C", 0.3333, 0.6667, 0.1773], ["C", 0.3333, 0.1667, 0.1773], ["C", 0.5, 0.5, 0.1773], ["C", 0.6667, 0.8333, 0.1773], ["C", 0.5, 1.0, 0.1773], ["C", 0.6667, 0.3333, 0.1773], ["C", 0.8333, 0.6667, 0.1773], ["C", 0.8333, 0.1667, 0.1773], ["Si", 1.0, 0.5, 0.2184], ["Si", 0.1667, 0.8333, 0.2184], ["Si", 0.0, 0.0, 0.2184], ["Si", 0.1667, 0.3333, 0.2184], ["Si", 0.3333, 0.6667, 0.2184], ["Si", 0.3333, 0.1667, 0.2184], ["Si", 0.5, 0.5, 0.2184], ["Si", 0.6667, 0.8333, 0.2184], ["Si", 0.5, 1.0, 0.2184], ["Si", 0.6667, 0.3333, 0.2184], ["Si", 0.8333, 0.6667, 0.2184], ["Si", 0.8333, 0.1667, 0.2184], ["C", 0.1667, 0.6667, 0.2321], ["C", 0.3333, 0.0, 0.2321], ["C", 0.1667, 0.1667, 0.2321], ["C", 0.3333, 0.5, 0.2321], ["C", 0.5, 0.8333, 0.2321], ["C", 0.5, 0.3333, 0.2321], ["C", 0.6667, 0.6667, 0.2321], ["C", 0.8333, 0.0, 0.2321], ["C", 0.6667, 0.1667, 0.2321], ["C", 0.8333, 0.5, 0.2321], ["C", 0.0, 0.8333, 0.2321], ["C", 0.0, 0.3333, 0.2321], ["H", 0.1667, 0.6667, 0.2553], ["H", 0.3333, 0.0, 0.2553], ["H", 0.1667, 0.1667, 0.2553], ["H", 0.3333, 0.5, 0.2553], ["H", 0.5, 0.8333, 0.2553], ["H", 0.5, 0.3333, 0.2553], ["H", 0.6667, 0.6667, 0.2553], ["H", 0.8333, 0.0, 0.2553], ["H", 0.6667, 0.1667, 0.2553], ["H", 0.8333, 0.5, 0.2553], ["H", 0.0, 0.8333, 0.2553], ["H", 0.0, 0.3333, 0.2553], ["O", 0.3464, 0.6814, 0.6304], ["Sc", 0.1236, 0.423, 0.8305], ["O", 0.1703, 0.1172, 0.7885], ["Sc", 0.995, 0.0208, 0.7135], ["O", 0.1236, 0.5119, 0.7906], ["Sc", 0.2337, 0.5038, 0.6552], ["O", 0.6575, 0.698, 0.7345], ["O", 0.1173, 0.496, 0.6873], ["O", 0.8425, 0.168, 0.9637], ["O", 0.1647, 0.8519, 0.8008], ["O", 0.8138, 0.3498, 0.6846], ["O", 0.6584, 0.6601, 0.9177], ["Sc", 0.9948, 0.0664, 0.8137], ["O", 0.7049, 0.2825, 0.8488], ["O", 0.178, 0.8554, 0.6303], ["O", 0.8345, 0.4953, 0.9157], ["Sc", 0.2808, 0.6573, 0.7613], ["Sc", 0.3693, 0.0407, 0.6567], ["O", 0.8929, 0.9912, 0.9064], ["O", 0.9944, 0.1699, 0.685], ["O", 0.4937, 0.9959, 0.9637], ["Sc", 0.4835, 0.5279, 0.7149], ["O", 0.8204, 0.0177, 0.7325], ["O", 0.8515, 0.8489, 0.6816], ["O", 0.3584, 0.8849, 0.6839], ["Sc", 0.4945, 0.6531, 0.9395], ["O", 0.9902, 0.3174, 0.9133], ["O", 0.6179, 0.1576, 0.7245], ["Sc", 0.9838, 0.6098, 0.8833], ["O", 0.1344, 0.6479, 0.9135], ["O", 0.3052, 0.0136, 0.7463], ["O", 0.9171, 0.8662, 0.7964], ["O", 0.6784, 0.3362, 0.6296], ["Sc", 0.2006, 0.8589, 0.7126], ["Sc", 0.6109, 0.3276, 0.7036], ["Sc", 0.6557, 0.6544, 0.6562], ["O", 0.3294, 0.1621, 0.9641], ["O", 0.5077, 0.5013, 0.9641], ["O", 0.8324, 0.679, 0.6306], ["Sc", 0.1646, 0.4981, 0.934], ["O", 0.172, 0.8366, 0.9661], ["Ga", 0.8383, 0.3457, 0.6459], ["Sc", 0.954, 0.7202, 0.8159], ["O", 0.6628, 0.8217, 0.964], ["O", 0.994, 0.8082, 0.9146], ["O", 0.0106, 0.4905, 0.6301], ["O", 0.5029, 0.514, 0.6303], ["Sc", 0.9162, 0.4348, 0.7682], ["O", 0.1451, 0.6716, 0.7356], ["Sc", 0.0269, 0.1624, 0.9335], ["Sc", 0.522, 0.0668, 0.7605], ["Sc", 0.1509, 0.3642, 0.7166], ["O", 0.6598, 0.5358, 0.6898], ["O", 0.9881, 0.9965, 0.9639], ["Sc", 0.8661, 0.2619, 0.8701], ["O", 0.0035, 0.7003, 0.6898], ["O", 0.9678, 0.3471, 0.7339], ["O", 0.9553, 0.2132, 0.835], ["Ga", 0.9869, 0.5287, 0.7069], ["O", 0.4354, 0.2194, 0.6795], ["O", 0.1732, 0.167, 0.9042], ["O", 0.1754, 0.3268, 0.6303], ["O", 0.671, 0.3369, 0.9631], ["Sc", 0.3292, 0.2102, 0.7556], ["O", 0.0093, 0.4686, 0.8592], ["O", 0.998, 0.999, 0.6305], ["O", 0.3193, 0.5203, 0.74], ["O", 0.5162, 0.6997, 0.6846], ["O", 0.8365, 0.1773, 0.63], ["Sc", 0.0066, 0.6724, 0.9421], ["O", 0.4778, 0.8585, 0.7538], ["Sc", 0.6644, 0.3187, 0.8086], ["O", 0.1622, 0.0013, 0.6812], ["O", 0.4995, 0.9998, 0.6298], ["Sc", 0.8302, 0.8321, 0.9356], ["Sc", 0.0458, 0.9684, 0.8849], ["O", 0.0123, 0.8614, 0.7365], ["Sc", 0.3248, 0.357, 0.8871], ["O", 0.9991, 0.4945, 0.9645], ["Ga", 0.3347, 0.003, 0.9556], ["Sc", 0.8472, 0.0201, 0.6561], ["Sc", 0.8063, 0.1775, 0.7104], ["Sc", 0.4984, 0.8485, 0.6599], ["O", 0.4974, 0.3637, 0.7352], ["O", 0.8341, 0.518, 0.7999], ["O", 0.5115, 0.3527, 0.8993], ["Sc", 0.643, 0.4751, 0.932], ["O", 0.6987, 0.1824, 0.9018], ["O", 0.1558, 0.3313, 0.9633], ["O", 0.1657, 0.1918, 0.7314], ["O", 0.1029, 0.0419, 0.8438], ["O", 0.3059, 0.4037, 0.6843], ["Sc", 0.6238, 0.8556, 0.7226], ["Ga", 0.0938, 0.925, 0.772], ["Sc", 0.8098, 0.2969, 0.9361], ["O", 0.3206, 0.1621, 0.6284], ["O", 0.3781, 0.08, 0.8588], ["Sc", 0.28, 0.0536, 0.8223], ["O", 0.3276, 0.6522, 0.9639], ["O", 0.2765, 0.4039, 0.8489], ["Sc", 0.2433, 0.2176, 0.6635], ["O", 0.6811, 0.9973, 0.6825], ["O", 0.8386, 0.5091, 0.7335], ["O", 0.7361, 0.2397, 0.78], ["O", 0.456, 0.1781, 0.7933], ["Sc", 0.01, 0.8273, 0.656], ["O", 0.3347, 0.5125, 0.913], ["Sc", 0.8232, 0.6796, 0.7179], ["O", 0.6693, 0.8412, 0.6312], ["O", 0.9719, 0.7493, 0.8574], ["O", 0.8326, 0.6658, 0.9647], ["Sc", 0.5535, 0.2102, 0.8794]]}, "definitions": "The barrier for holes is the channel's valence edge less the insulator's, and that for electrons is the insulator's conduction edge less the channel's. By our own rule, the glass's valence edge passes over one filled level for every 20 anions, which in oxides usually puts it 0.2 to 0.7 eV under the highest, and with nitrogen can put it further. Its conduction edge passes over up to as many empty levels that are spread over fewer than ten atoms.", "run_times": ["r²SCAN and HSE06 on the channel's crystal (8 atoms): 8 s on 16 vCPUs (Intel Xeon).", "melt, quench and vibrations of the glass with PET-MAD, 6 runs (105 atoms): 1,717 to 2,238 s each on 4 vCPUs (AMD EPYC).", "r²SCAN relaxation of the glass in the DFT code, 6 runs (105 atoms): 118 to 232 s each on 16 vCPUs (AMD EPYC, Intel Xeon).", "levels of the glass in the DFT code, once with HSE06 and twice with dielectric-dependent PBE0, 6 runs (105 atoms): 243 to 508 s each on 16 vCPUs (AMD EPYC, Intel Xeon).", "melt and quench of the insulator on the channel with PET-MAD, 10 runs (280 atoms): 1,095 to 1,668 s each on 16 vCPUs (AMD EPYC).", "r²SCAN relaxation of the stack in the DFT code, 10 runs (376 atoms): 184 to 478 s each on 16 vCPUs (Intel Xeon)."]}